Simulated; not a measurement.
{"formula": "CrAs", "space_group": "Pnma", "property": "the elastic constants, and the bulk, shear and Young's moduli", "method": {"name": "small strains, starting from the crystal as relaxed in vdW-DF3-opt2", "program": "VASP 6.6.1", "run_in": "vdW-DF3-opt2", "as_run": ["VASP strained the relaxed crystal, in vdW-DF3-opt2."], "in_general": "The cell is strained slightly along each independent direction, its atoms are relaxed, and the elastic constants are read from the stresses, in the ground state's own method and magnetic order. The moduli are Hill's means for a dense polycrystal at 0 K. They say how a perfect crystal gives at first, and nothing of when it yields or breaks. Our DFT code, VASP or ABINIT gives the forces and stresses, and our own scripts fit the constants to them. Outside our DFT code they also relax the atoms, and they correct VASP's stress for its cutoff."}, "notes": ["VASP strained the relaxed crystal, in vdW-DF3-opt2."], "structure": {"cell": {"a": 5.504, "b": 3.594, "c": 6.075}, "sites": [["Cr", "4c", 0.0113, 0.25, 0.1975], ["As", "4c", 0.1958, 0.25, 0.5828]], "relaxed_in": "vdW-DF3-opt2", "starting_structure": "a measured one from the Crystallography Open Database"}, "values": {"bulk_modulus_in_GPa": 96, "shear_modulus_in_GPa": 74, "Young's_modulus_in_GPa": 177}, "notes_on_the_results": {"notes": ["Elastic constants in GPa (atoms relaxed under strains of about 2%, x along a and y in the plane of a and b): C₁₁ = 185, C₁₂ = 69.8, C₁₃ = 65.0, C₂₂ = 153, C₂₃ = 48.1, C₃₃ = 165, C₄₄ = 53.6, C₅₅ = 118, C₆₆ = 122.", "A polycrystal, by Hill's mean: bulk modulus 95.8 GPa, shear modulus 74.3 GPa, Young's modulus 177 GPa, Poisson's ratio 0.19."]}, "run_times": {"this_calculation": ["The learned potential PET-OMat, finite-difference Hessian to precondition DFT's relaxation, 7 runs (8 atoms): 8 to 15 s each on 4 vCPUs (Intel Xeon), summing to 80 s.", "VASP, vdW-DF3-opt2 relaxation in a fixed cell for the elastic constants, 7 runs (8 atoms, 2,508 k-points, spin-polarised): from 37 min (2 steps) to 3.8 h (4 steps) on 16 vCPUs (AMD EPYC), summing to 17 h.", "Together these used 267 vCPU-hours."]}}